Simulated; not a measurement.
{"subject": "Diffusion of one Mo adatom on Ta(110) with Mg in a quarter of its top layer", "series": ["Adatoms on Ta(110) with Mg in a quarter of its top layer, in which the adatom changes", "Mo adatoms on Ta(110), with a solute in a quarter of its top layer, in which the solute changes"], "substrate": "The cell has Mg₄Ta₆₀ and one adatom, in 11.41 × 11.41 Å at 109°, and is 22.5 Å high. It was cut from the bcc crystal (a = 3.294 Å in r²SCAN+rVV10), with close-packed rows along x, and its lowest 32 atoms are held. The added element's arrangement is a chosen model, p(2×2), and wasn't compared with others, such as mixed, clustered or misfitted ones. The clean slab was relaxed in each semilocal method, also from one random shake, which found nothing lower by over 0.02 eV. No other reconstruction was tried, whatever the real face does.", "method": {"r²SCAN+rVV10": "Plane-wave PAW in the DFT code, with a cutoff of 450 eV (the middle of a smooth one), 3 × 3 k-points centred on Γ, Gaussian smearing of 0.15 eV extrapolated to zero, and a dipole correction. Spin is collinear, with a free moment. Each site and saddle is converged to 0.03 eV/Å on DFT's own forces, and each saddle's DFT curvature along its path is negative or nearly zero, unless a doubt says otherwise. Forces had an SCF tolerance of 1e-6 eV an atom, which is looser than the default. Each energy had the default, and the program's search for lower electronic states.", "PBEsol": "Converged in the same way at its own lattice constant (-0.4%), with a cutoff of 420 eV. r²SCAN+rVV10's points didn't give its barriers, so it had a search of its own, from those paths.", "RPBE": "Converged in the same way at its own lattice constant (+1.4%), with a cutoff of 420 eV. Its points began at r²SCAN+rVV10's, and it had no search of its own for other sites or paths.", "search": "The learned potential PET-MAD-S v1.6.0 and then PET-OMAD-S v1.0.0, corrected to this case's 37 r²SCAN+rVV10 points, proposed the structures. From 13 unlike places it found 3 sites and traced 6 paths between sites, and 2 exchanges with one surface atom, of which DFT followed the lowest if it came within about 0.6 eV of the hops. Every energy here is DFT's, but which sites a saddle joins, and the stability of each point in other directions, rest on that corrected potential.", "left_out": "The energies have no zero-point or thermal part, and no spin–orbit coupling. The cell is neutral, and the surface has no defects but those named."}, "known_errors": ["No measurement on a strained, capped, alloyed or partly covered metal was compared. Against 87 measured barriers on flat faces, mostly of metals, r²SCAN+rVV10's median error is 26% (0.08 eV), more often too high than too low, which misses our mark of 20%. Between cases that share an adatom or a substrate and differ by over 0.1 eV, it has the right order in 169 of 186 pairs, with a mean error of 47% of the mean difference. The measurements have errors too, and those of different laboratories sometimes differ severalfold. On the 67 that all three have, the median errors are 25% in r²SCAN+rVV10, 26% in PBEsol and 19% in RPBE.", "Against 26 measured adsorption energies of metal atoms, nearly all on metals, r²SCAN+rVV10's median error is 26% (0.53 eV; always guessing the measured median gives 15%), and it binds too strongly in 21. That misses our mark of 10%.", "A harder search from other starts, begun on another potential, was made for 24 random cases of this sort. It changed none of 31 barriers by over 0.03 eV, and 2 more had a value in only one of the searches. Rearranged structures are only met by chance, and it met one over 0.1 eV below the usual search's lowest in 1 of those cases. In one its lowest site was 1.6 eV (20%) higher.", "In 15 random cases on flat metals, two more layers with a finer k-mesh and more vacuum changed barriers by a mean of 0.01 eV (2% of their mean size) and at most 0.03 eV, and adsorption energies by a mean of 0.04 eV (1% or less of their mean size) and at most 0.14 eV. In 1 case the larger cell gave no barrier. In one more the two cells' lowest sites were unlike structures, 2.8 eV apart.", "In 11 random cases on flat metals, a wider cell changed barriers by a mean of 0.01 eV (3% of their mean size) and at most 0.07 eV, and adsorption energies by a mean of 0.04 eV (1% of their mean size) and at most 0.11 eV. In one more the two cells' lowest sites were unlike structures, 1.1 eV apart."], "meanings": "An adsorption energy is from the clean slab and the free atom, and is negative where the atom binds. A barrier for hopping is the highest saddle on the lowest route that was found from the adatom's lowest site to a copy of it, less that site's energy. A structure counts as rearranged, and not as a site, if an atom of the slab has left its place, or if the adatom lies over 2 Å below where it would touch the slab from above (by covalent radii). In an exchange the adatom takes a surface atom's place, and that atom becomes the adatom. Its barrier also counts from the lowest site.", "doubts": ["Some of these results are doubtful; see the notes after them."], "energies_eV": {"barrier for hopping, in the easiest direction": {"r²SCAN+rVV10": 1.529, "PBEsol": 1.702, "RPBE": 1.654}, "barrier for exchange with a surface atom": {"r²SCAN+rVV10": 0.802, "PBEsol": 0.835, "RPBE": 0.771}, "adsorption energy": {"r²SCAN+rVV10": -4.633, "PBEsol": -5.719, "RPBE": -4.543}, "energy after an exchange, from the adatom's lowest site": {"r²SCAN+rVV10": -2.21}, "adsorption energy in the rearranged structure": {"r²SCAN+rVV10": -6.695}}, "agreement_between_methods": ["The barrier for hopping spans 0.173 eV among these 3 methods, or 11% of their mean size.", "The adsorption energy spans 1.176 eV among these 3 methods, or 24% of their mean size.", "Of the easiest hop and exchange, exchange is lower in r²SCAN+rVV10, PBEsol and RPBE.", "They agree on the sign of each energy that more than one of them gives."], "rates_per_second": {"about": "At 25, 100, 250 and 400 °C, for crossing one copy of that saddle from the site that its barrier counts from, by transition-state theory with no tunnelling or recrossing. Every method takes r²SCAN+rVV10's prefactors, which treat the adatom alone, on a held slab, as a quantum harmonic oscillator. The prefactors haven't been checked against measurements, and an error of 0.1 eV in a barrier changes a rate 49-fold at 25 °C and 5.6-fold at 400 °C.", "hopping, in the easiest direction": {"prefactor": "9.1e12, 8.9e12, 8.8e12, 8.8e12 (from vibrations of 3.3, 3.6 and 6.4 THz at the site, and 2.0 and 4.3 THz across the saddle)", "r²SCAN+rVV10": "1.3e-13, 2.0e-8, 1.6e-2, 3.1e1", "PBEsol": "1.5e-16, 9.2e-11, 3.5e-4, 1.6e0", "RPBE": "1.0e-15, 4.1e-10, 1.0e-3, 3.6e0", "fastest_over_slowest": "8.4e2, 2.2e2, 46, 20"}, "exchange with a surface atom": {"prefactor": "9.1e12, 8.9e12, 8.8e12, 8.8e12 (assumed to be that for hopping in the easiest direction, so these rates may be tenfold off or more)", "r²SCAN+rVV10": "2.5e-1, 1.3e2, 1.7e5, 8.7e6", "PBEsol": "7.0e-2, 4.7e1, 8.0e4, 4.9e6", "RPBE": "8.4e-1, 3.4e2, 3.3e5, 1.5e7", "fastest_over_slowest": "12, 7.3, 4.1, 3"}}, "routes_in_r²SCAN+rVV10": {"barrier for hopping, in the easiest direction": "Routes of this height span the whole plane. On the corrected potential one of them has 3 moves, of 3.4, 0.4 and 2.3 Å, and advances by (5.7, 0.0) Å.", "barrier for exchange with a surface atom": "On the corrected potential the Mg atom that is pushed out ends 5.1 Å from where the adatom was."}, "sites_and_saddles_in_r²SCAN+rVV10": {"lowest site": {"place": "0.3 Å from a threefold site", "nearest_neighbours_A": "2 Ta at 2.50, 1 Ta at 2.52", "height_over_the_clean_slab's_outermost_atom_A": 1.14, "most_displaced_atom_of_the_slab": "Mg, by 0.15 Å", "adatom's_Bader_charge_e": -0.78, "adatom's_Hirshfeld_moment_muB": 0.0, "change_in_the_work_function_eV": -0.18, "atoms_around_the_adatom_A": "Mo 0.00 0.00 0.00; Ta -1.33 -1.07 -1.83; Ta 0.56 1.61 -1.83; Ta 1.61 -1.14 -1.58; Mg -2.27 1.60 -1.07; Mg -0.38 -3.70 -1.00; Mg 3.36 1.59 -1.01; Ta -0.38 0.27 -4.04"}, "saddle of the hop": {"energy_over_the_lowest_site_eV": 1.529, "place": "0.7 Å from the site atop an atom", "nearest_neighbours_A": "1 Ta at 2.37", "height_over_the_clean_slab's_outermost_atom_A": 1.51, "most_displaced_atom_of_the_slab": "Mg, by 0.22 Å", "adatom's_Bader_charge_e": -0.48, "adatom's_Hirshfeld_moment_muB": 2.94, "cell's_moment_muB": 2.68, "change_in_the_work_function_eV": -0.32, "adatom's_rough_share_of_the_motion_along_the_path": 0.92, "atoms_around_the_adatom_A": "Mo 0.00 0.00 0.00; Ta 0.37 -0.55 -2.27; Mg -0.77 2.16 -1.68; Ta -2.46 -0.45 -1.95; Ta 2.08 2.03 -2.11; Mg 1.24 -3.21 -1.48; Ta 3.23 -0.60 -1.98"}, "saddle of the exchange": {"energy_over_the_lowest_site_eV": 0.802, "nearest_neighbours_A": "1 Ta at 2.48, 2 Ta at 2.51", "height_over_the_clean_slab's_outermost_atom_A": 0.68, "most_displaced_atom_of_the_slab": "Mg, by 1.48 Å, with its neighbours 2 Ta at 2.94, 1 Ta at 2.98, 1 Ta at 3.29, 1 Ta at 3.31 Å", "adatom's_Bader_charge_e": -0.89, "adatom's_Hirshfeld_moment_muB": 0.0, "change_in_the_work_function_eV": -0.31, "adatom's_rough_share_of_the_motion_along_the_path": 0.08, "atoms_around_the_adatom_A": "Mo 0.00 0.00 0.00; Ta -1.71 -1.31 -1.22; Ta 1.51 1.56 -1.25; Ta -1.52 1.61 -1.19; Mg 2.29 -1.24 -0.87; Ta 0.32 -0.04 -3.17; Ta 0.31 -3.63 -1.25"}, "end of the exchange": {"energy_over_the_lowest_site_eV": -2.21, "nearest_neighbours_A": "4 Ta at 2.69, 2 Ta at 2.75", "height_over_the_clean_slab's_outermost_atom_A": -0.58, "most_displaced_atom_of_the_slab": "Mg, by 2.93 Å, with its neighbours 2 Ta at 2.88, 1 Ta at 3.22 Å", "place": "in the place of the atom that it pushed out", "adatom's_Bader_charge_e": -0.75, "adatom's_Hirshfeld_moment_muB": 0.0, "change_in_the_work_function_eV": -0.44, "atoms_around_the_adatom_A": "Mo 0.00 0.00 0.00; Ta -0.89 2.54 -0.01; Ta 2.69 0.04 -0.03; Ta -2.69 -0.01 -0.01; Ta 0.86 -2.55 -0.03; Ta -0.95 -1.34 -2.21; Ta 0.94 1.34 -2.21; Ta 1.91 -1.35 -2.25; Ta -1.91 1.35 -2.25; Mg 1.88 -1.33 2.38; Ta 1.92 2.72 0.06; Ta -1.93 -2.72 0.06"}, "rearranged structure": {"energy_over_the_lowest_site_eV": -2.062, "nearest_neighbours_A": "1 Ta at 2.62, 1 Ta at 2.67, 1 Ta at 2.69, 1 Ta at 2.70, 1 Ta at 2.72, 1 Mg at 2.96, 1 Ta at 3.12", "height_over_the_clean_slab's_outermost_atom_A": -0.65, "most_displaced_atom_of_the_slab": "Ta, by 2.95 Å, with its neighbours 1 Ta at 2.70, 1 Ta at 2.76, 1 Ta at 2.77, 1 Ta at 2.78, 1 Ta at 2.80, 1 Mg at 2.86, 1 Mg at 3.03, 1 Ta at 3.12 Å", "adatom's_Bader_charge_e": -0.84, "adatom's_Hirshfeld_moment_muB": 0.0, "change_in_the_work_function_eV": -0.4, "atoms_around_the_adatom_A": "Mo 0.00 0.00 0.00; Ta -0.78 2.50 0.10; Ta -0.85 -1.35 -2.14; Ta -2.69 -0.02 0.12; Ta 1.05 1.32 -2.10; Ta 0.90 -2.56 0.05; Mg 2.92 0.00 0.52; Ta -1.79 1.33 -2.18; Ta 2.05 -1.37 -2.11; Ta -1.84 -2.73 0.11; Ta 2.00 2.79 0.05"}}, "in_the_other_searches": {"PBEsol": {"lowest site": {"place": "0.3 Å from a threefold site", "nearest_neighbours_A": "2 Ta at 2.48, 1 Ta at 2.52", "size_of_the_adatom's_moment_muB": 0.0}, "saddle of the easiest hop": {"nearest_neighbours_A": "1 Ta at 2.29, 1 Mg at 2.70, 1 Ta at 2.72", "size_of_the_adatom's_moment_muB": 0.0}}}, "clean_surface": {"work_function_eV": {"r²SCAN+rVV10": 4.43, "PBEsol": 4.35, "RPBE": 4.15}, "top_layer's_d_band_centre_from_the_Fermi_level_eV": {"r²SCAN+rVV10": {"Ta": 1.16}}}, "free_atom": {"moment_muB": {"r²SCAN+rVV10": 6.0, "PBEsol": 6.0, "RPBE": 6.0}}, "notes_on_the_results": {"doubts": ["The search met a structure in which the atom has gone beneath the surface, or displaced or reacted with its atoms, and which is 2.06 eV lower in r²SCAN+rVV10 and 2.06 eV lower in PBEsol. So any barriers are those of a metastable adatom, and the barrier to that structure, which wasn't calculated, may be lower."]}, "run_times": ["r²SCAN+rVV10 relaxation of a bulk metal in the DFT code (1 atoms): 12 s on 8 vCPUs (AMD EPYC).", "r²SCAN+rVV10 relaxation of a clean slab (64 atoms): 834 s on 16 vCPUs (AMD EPYC).", "search for sites and paths on the learned potential PET-MAD-S v1.6.0 (65 atoms): 438 s on 8 vCPUs (Intel Xeon).", "r²SCAN+rVV10 single points that steer the search in the DFT code, 9 runs (65 atoms): 249 to 1,321 s each on 16 vCPUs (AMD EPYC, AMD EPYC 9755, Intel Xeon, Intel Xeon 6975P-C).", "search for sites and paths on the learned potential PET-OMAD-S v1.0.0, corrected to the DFT points so far, 18 runs (65 atoms): 210 to 597 s each on 8 vCPUs (AMD EPYC, Intel Xeon).", "r²SCAN+rVV10 points that settle a minimum, and its search for lower states, in the DFT code, 3 runs (65 atoms): 1,385 to 4,045 s each on 16 vCPUs (AMD EPYC, Intel Xeon).", "r²SCAN+rVV10 points that settle a saddle, and its search for lower states, in the DFT code, 3 runs (65 atoms): 1,776 to 3,354 s each on 16 vCPUs (AMD EPYC, Intel Xeon).", "r²SCAN+rVV10 single point of a clean slab, with the search for lower states, in the DFT code (64 atoms): 2,179 s on 16 vCPUs (Intel Xeon).", "r²SCAN+rVV10 states of a free atom in the DFT code (1 atoms): 25 s on 8 vCPUs (AMD EPYC).", "r²SCAN+rVV10 single points for the adatom's vibrations in the DFT code, 2 runs (65 atoms): 845 to 2,222 s each on 16 vCPUs (AMD EPYC 9755, Intel Xeon).", "PBEsol relaxation of a bulk metal in the DFT code (1 atoms): 8 s on 8 vCPUs (AMD EPYC).", "PBEsol relaxation of a clean slab, 2 runs (64 atoms): 61 to 2,555 s each on 16 vCPUs (Intel Xeon, Intel Xeon 6975P-C).", "PBEsol single point of a clean slab, with the search for lower states, in the DFT code (64 atoms): 708 s on 16 vCPUs (Intel Xeon 6975P-C).", "PBEsol states of a free atom in the DFT code (1 atoms): 10 s on 8 vCPUs (AMD EPYC).", "PBEsol points that settle a minimum, and its search for lower states, in the DFT code, 3 runs (65 atoms): 561 to 2,839 s each on 16 vCPUs (AMD EPYC, Intel Xeon, Intel Xeon 6975P-C).", "PBEsol points that settle a saddle, and its search for lower states, in the DFT code, 8 runs (65 atoms): 710 to 3,233 s each on 16 vCPUs (Intel Xeon, Intel Xeon 6975P-C).", "PBEsol single points that steer the search in the DFT code, 6 runs (65 atoms): 210 to 787 s each on 16 vCPUs (AMD EPYC, AMD EPYC 9755, Intel Xeon).", "RPBE relaxation of a bulk metal in the DFT code (1 atoms): 9 s on 8 vCPUs (AMD EPYC).", "RPBE relaxation of a clean slab, 2 runs (64 atoms): 75 to 784 s each on 16 vCPUs (AMD EPYC 9755, Intel Xeon 6975P-C).", "RPBE single point of a clean slab, with the search for lower states, in the DFT code (64 atoms): 1,099 s on 16 vCPUs (Intel Xeon).", "RPBE states of a free atom in the DFT code (1 atoms): 9 s on 8 vCPUs (AMD EPYC).", "RPBE points that settle a minimum, and its search for lower states, in the DFT code (65 atoms): 847 s on 16 vCPUs (Intel Xeon 6975P-C).", "RPBE points that settle a saddle, and its search for lower states, in the DFT code, 2 runs (65 atoms): 1,098 to 1,258 s each on 16 vCPUs (AMD EPYC, Intel Xeon 6975P-C).", "PBEsol points that settle a saddle, and its search for lower states, in the DFT code, 2 runs (65 atoms): 50 to 51 s each on one H100.", "PBEsol single points that steer the search in the DFT code, 6 runs (65 atoms): 19 to 28 s each on one H100.", "PBEsol points that settle a minimum, and its search for lower states, in the DFT code, 2 runs (65 atoms): 57 to 73 s each on one H100.", "RPBE points that settle a saddle, and its search for lower states, in the DFT code (65 atoms): 53 s on one H100."]}